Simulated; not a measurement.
{"formula": "Ca2AuGa2", "space_group": "C2/m", "property": "optical response and colour of a metal", "method": {"name": "r²SCAN", "program": "dft", "known_error": "In our tests on 21 metals, its reflectance near 633 nm missed the measured one by 4 percentage points in the median, but by 19 to 28 in copper, TiN and AuAl₂, and in an earlier test by 38 in VN."}, "notes": ["The spectrum is that of independent particles, without local fields or spin–orbit coupling. The free electrons' damping isn't calculated, but taken as 0.1 eV. The transitions between bands are smeared by 0.1 eV, and their lifetimes, which would smooth peaks and dips, are left out.", "A reflectance is a flat surface's at normal incidence, and the colour is that of its mirror reflection in daylight. They and ε are means over polarisations. The film is free-standing and has that mean ε, and the sunlight is AM1.5G. The sphere is far smaller than the wavelength, and a value for a range is a mean over photon energy. The dip is the lowest clear local minimum from 390 to 750 nm, and its place is only rough.", "r²SCAN puts the filled d bands of Au too high, so any transitions from them begin too low, in a true metal by some tenths of an eV.", "The lowest plasmon is taken as the first energy at which ε₁ rises through zero with an ε₂ under 2, or under 5 if that zero is sharp. The strongest peak of energy loss can lie far higher. Over 8 eV ε₁ often grazes zero, so the plasmon can be many eV wide, and another zero could have counted. Its energy hasn't been tested against measurement."], "structure": {"cell": {"a": 10.651, "b": 4.523, "c": 10.933, "beta": 117.99}, "sites": [["Ca", "4i", 0.0136, 0, 0.331], ["Ca", "4i", 0.1941, 0, 0.1127], ["Au", "4i", 0.2731, 0, 0.6566], ["Ga", "4i", 0.3582, 0, 0.4418], ["Ga", "4i", 0.4865, 0, 0.1094]], "relaxed_in": "r²SCAN", "starting_structure": "a calculated one from the Alexandria database"}, "values": {"unscreened_plasma_energy_of_free_electrons_eV": 3.3, "least_unscreened_plasma_energy_over_polarisations_eV": 2.37, "polarisation_of_plasmon_and_onset": "in the direction in which the crystal conducts best", "lowest_plasmon_eV": 12.16, "interband_onset_eV": null, "reflectance_percent": {"450 nm": 52, "550 nm": 54, "633 nm": 60, "650 nm": 59}, "permittivity_at_633_nm": {"ε1": -6.4, "ε2": 17}, "dip_in_reflectance": {"wavelength_nm": 390, "reflectance_percent": 40}, "interband_ε2": {"0.5 eV": 76, "0.75 eV": 40, "1 eV": 29, "1.25 eV": 19, "1.5 eV": 17, "2 eV": 15, "3 eV": 6.7, "5 eV": 5.8}, "plasmonic_quality_−ε1/ε2_at_633_nm": 0.39, "colour_CIELAB": {"L*": 79, "a*": 1, "b*": 4, "C*": 4}, "sunlight_absorbed_by_an_opaque_piece_percent": 40, "daylight_through_a_10_nm_film_percent": 32, "width_of_hyperbolic_range_eV": 0.0, "absorption_of_a_small_sphere_in_water_um2_per_um3": {"400 to 700 nm": 25, "700 to 1350 nm": 6.7}, "mean_interband_ε2_from_800_to_2500_nm": 32}, "ground_state": {"method": "r²SCAN", "program": "dft", "energy_above_hull_meV_per_atom": 46, "magnetic_order": "none"}, "notes_on_the_results": {"notes": ["The free electrons' plasma energy is 3.30 eV (4.1 along b, 3.2 at 48° from c and 2.4 at 20° from a). The plasmon is given for light polarised in the direction in which the crystal conducts best. That polarisation's ε₁ first rises through zero at 2.97 eV, but with an ε₂ of 6.7 that is too damped to count as a plasmon. The lowest zero that is sharp, or has little loss, is the plasmon at 12.16 eV.", "Up to 8 eV, the mean ε₂ of the transitions between bands has local peaks of 8.6 at 3.4 eV and 6.0 at 4.9 eV. For light polarised in the direction in which the crystal conducts best, the ε₂ of the transitions between bands is already over 1 at 0.3 eV, the lowest energy that is looked at, so no onset is given. A clear window, in which it stays under 1 just above the plasmon, is looked for only where the plasmon lies under 5 eV.", "At 633 nm, depending on the polarisation, the reflectance runs from 57 to 61%, a contrast of 4 points.", "Between 0.5 and 5 eV, a small sphere of it in water absorbs with its most prominent peak at 4.12 eV, where its cross-section for each volume is 79 μm² per μm³ and ε is −1.6 + 4.2i for the polarisation that absorbs most. The sphere's plasmon needs ε₁ near −3.5 and a small ε₂.", "From 4.27 eV to 5.37 eV, ε₁ is negative for one polarisation and positive for another, and that is the widest of several such stretches. But to count as hyperbolic it has to be larger in size than ε₂ in both, and no such range is 0.05 eV wide. Within that stretch it comes nearest at 4.84 eV, where ε is −1.1 + 6.6i at 55° from c and 0.77 + 5.0i at 27° from a."]}, "run_times": {"this_property": ["r²SCAN single point with independent-particle optics (10 atoms, 288 k-points, 144-point k-mesh for the optics, 154 bands, k·p interpolation between the k-points): 48 s on 16 vCPUs (AMD EPYC)."]}}